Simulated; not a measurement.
{"formula": "CePu2N4", "space_group": "Fd-3m", "property": "altermagnetism and spin splitting", "method": {"name": "r²SCAN", "program": "dft", "known_error": "Its classing of a given order agreed with a second analysis for all 137 antiferromagnets in our tests, so it is as sure as the calculated order and structure."}, "notes": ["These values belong to the calculated collinear order, which may well not be the real one, and another order would have others.", "The values leave out spin–orbit coupling.", "The remaining notes are on the crystal's structure and ground state.", "A partly filled 5f shell has several states in r²SCAN, and a calculation can end in one that is up to 0.1 eV per atom above the lowest, with another gap and another ranking of the magnetic orders.", "The moments on plutonium are the spins alone, without the orbital moment, which opposes the spin and is usually as large or larger. The real moments on plutonium, and their order, may be quite different, or they may vanish.", "r²SCAN puts the filled 5f levels of plutonium too high and the empty ones too low, so the real gap may be much wider than r²SCAN's.", "The ground state's two gaps alone don't show whether spin–orbit coupling has inverted the bands.", "r²SCAN can choose the wrong magnetic order, or give one to a crystal that really has none."], "values": {"is_altermagnet": false, "largest_spin_moment_within_a_sphere_μB": 3.54}, "structure": {"origin_choice": 2, "cell": {"a": 9.751}, "sites": [["Ce", "8a", 0.125, 0.125, 0.125], ["Pu", "16d", 0.5, 0.5, 0.5], ["N", "32e", 0.2612, 0.2612, 0.2612]], "relaxed_in": "r²SCAN", "starting_structure": "a calculated one from the Alexandria database"}, "ground_state": {"method": "r²SCAN", "program": "dft", "energy_above_hull_meV_per_atom": 46, "magnetic_order": "antiferromagnetic"}, "notes_on_the_results": {"notes": ["In the calculated order, spins are opposed in 2/3 of the Pu–Pu pairs at 3.45 Å. The real crystal's pattern can be another.", "It isn't an altermagnet, since a translation takes one spin's atoms to the other's, which makes the two spins' bands the same at every k-point. None of the orders that were searched is one.", "The remaining notes are on the crystal's structure and ground state.", "Against the structure on which the magnetic orders were first compared, the lowest one's relaxation shifts atoms by up to 0.06 Å."]}}